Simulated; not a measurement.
{"formula": "Rb3KMg2H8", "space_group": "P-3m1", "property": "Bader charges", "method": {"name": "r²SCAN, with Bader's analysis of the density", "program": "our DFT code", "known_error": "In our tests on over 100 crystals, our DFT code's and VASP's mean charges of an element differed by 0.01 e in the median, and by about 0.3 e at most, in perchlorates, where our DFT code's match a calculation with all the electrons."}, "notes": ["A Bader charge is not an oxidation state: in a salt it's usually smaller, and in an alloy it also counts how the atoms share the space.", "Our own script averages the atoms' charges, and gives any maximum of the density on a bond between two like atoms of a non-metal or metalloid to those atoms.", "The remaining notes are on the crystal's structure and ground state.", "The gap in r²SCAN is typically 20 to 30% too narrow, by our tests."], "structure": {"cell": {"a": 6.377, "c": 8.082}, "sites": [["Rb", "1a", 0, 0, 0], ["Rb", "2d", "1/3", "2/3", 0.3467], ["K", "1b", 0, 0, 0.5], ["Mg", "2d", "1/3", "2/3", 0.7958], ["H", "2d", "1/3", "2/3", 0.0186], ["H", "6i", 0.181, 0.819, 0.6995]], "relaxed_in": "r²SCAN", "starting_structure": "a calculated one from the Alexandria database"}, "values": {"mean_charges_e": {"Rb": 0.82, "K": 0.78, "Mg": 1.61, "H": -0.81}, "mean_basin_volumes_Å3": {"Rb": 30.9, "K": 21.2, "Mg": 7.3, "H": 19.5}}, "ground_state": {"method": "r²SCAN", "program": "our DFT code", "energy_above_hull_meV_per_atom": 42, "magnetic_order": "none"}, "run_times": {"this_property": ["Our DFT code, r²SCAN single point with Bader charges (14 atoms, 144 k-points): 18 s on 4 vCPUs (Intel Xeon)."]}}